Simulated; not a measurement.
{"formula": "Zr6FeAu2", "space_group": "P-62m", "property": "optical response and colour of a metal", "method": {"name": "r²SCAN", "program": "dft", "known_error": "In our tests on 21 metals, its reflectance near 633 nm missed the measured one by 4 percentage points in the median, but by 19 to 28 in copper, TiN and AuAl₂, and in an earlier test by 38 in VN."}, "notes": ["The spectrum is that of independent particles, without local fields or spin–orbit coupling. The free electrons' damping isn't calculated, but taken as 0.1 eV. The transitions between bands are smeared by 0.1 eV, and their lifetimes, which would smooth peaks and dips, are left out.", "A reflectance is a flat surface's at normal incidence, and the colour is that of its mirror reflection in daylight. They and ε are means over polarisations. The film is free-standing and has that mean ε, and the sunlight is AM1.5G. The sphere is far smaller than the wavelength, and a value for a range is a mean over photon energy.", "r²SCAN puts the filled d bands of Au too high, so any transitions from them begin too low, in a true metal by some tenths of an eV. These are the figures of the magnetic order that is given, and can change much with that order. The plasma energy and colour can be far off if the moments are false.", "The lowest plasmon is taken as the first energy at which ε₁ rises through zero with an ε₂ under 2, or under 5 if that zero is sharp. The strongest peak of energy loss can lie far higher. Over 8 eV ε₁ often grazes zero, so the plasmon can be many eV wide, and another zero could have counted. Its energy hasn't been tested against measurement.", "The remaining notes are on the crystal's structure and ground state.", "r²SCAN puts the magnetic metals Cr, Fe and Co too low in energy beside many of their compounds, so one that has been made can seem unstable, most of all where that element is among its competing phases."], "caution": "The crystal's structure or ground state is in some doubt; see the notes after the results.", "structure": {"cell": {"a": 7.872, "c": 3.395}, "sites": [["Zr", "3f", 0.4008, 0, 0], ["Zr", "3g", 0.7591, 0, 0.5], ["Fe", "1a", 0, 0, 0], ["Au", "2d", "1/3", "2/3", 0.5]], "relaxed_in": "r²SCAN", "starting_structure": "a calculated one from the Alexandria database"}, "values": {"unscreened_plasma_energy_of_free_electrons_eV": 3.24, "least_unscreened_plasma_energy_over_polarisations_eV": 2.44, "polarisation_of_plasmon_and_onset": "along c", "lowest_plasmon_eV": 14.96, "interband_onset_eV": null, "reflectance_percent": {"450 nm": 53, "550 nm": 53, "633 nm": 57, "650 nm": 56}, "permittivity_at_633_nm": {"ε1": -2.8, "ε2": 20}, "interband_ε2": {"0.5 eV": 95, "0.75 eV": 75, "1 eV": 42, "1.25 eV": 31, "1.5 eV": 25, "2 eV": 19, "3 eV": 15, "5 eV": 8.2}, "plasmonic_quality_−ε1/ε2_at_633_nm": 0.14, "colour_CIELAB": {"L*": 79, "a*": 2, "b*": 0, "C*": 2}, "sunlight_absorbed_by_an_opaque_piece_percent": 38, "daylight_through_a_10_nm_film_percent": 24, "width_of_hyperbolic_range_eV": 0.0, "absorption_of_a_small_sphere_in_water_um2_per_um3": {"400 to 700 nm": 15, "700 to 1350 nm": 5.0}, "mean_interband_ε2_from_800_to_2500_nm": 51}, "ground_state": {"method": "r²SCAN", "program": "dft", "energy_above_hull_meV_per_atom": 78, "magnetic_order": "ferrimagnetic", "kind_of_order_is_decided_in_this_method": false}, "notes_on_the_results": {"notes": ["The free electrons' plasma energy is 3.24 eV (2.4 across c and 4.4 along c). The plasmon is given for light polarised along c, where the crystal conducts best. That polarisation's ε₁ first rises through zero at 2.58 eV, but with an ε₂ of 15 that is too damped to count as a plasmon. The lowest zero that is sharp, or has little loss, is the plasmon at 14.96 eV.", "For light polarised along c, the ε₂ of the transitions between bands is already over 1 at 0.3 eV, the lowest energy that is looked at, so no onset is given. A clear window, in which it stays under 1 just above the plasmon, is looked for only where the plasmon lies under 5 eV.", "At 633 nm, by axis, ε is 0.83 + 19i across c and −10 + 22i along c. Depending on the polarisation, it reflects 52% across c and 65% along c, a contrast of 13 points.", "The absorption of a small sphere of it in water has no strong, clear peak between 0.5 and 5 eV, but rises to 56 μm² per μm³ by 5 eV. The sphere's plasmon needs ε₁ near −3.5 and a small ε₂.", "From 1.87 eV to 2.44 eV, ε₁ is negative for one polarisation and positive for another, and that is the widest of several such stretches. But to count as hyperbolic it has to be larger in size than ε₂ in both, and no such range is 0.05 eV wide. Within that stretch it comes nearest at 2.28 eV, where ε is 3.0 + 19i across c and −6.2 + 14i along c.", "The remaining notes are on the crystal's structure and ground state.", "The magnetic order is undecided, since the lowest states are too close to rank with confidence. DFT often gives a metal weak moments that the real one lacks, so this one's may not be real."]}, "run_times": {"this_property": ["r²SCAN single point with independent-particle optics (9 atoms, 735 k-points, 155 bands, k·p interpolation between the k-points, spin-polarised): 95 s on 16 vCPUs (AMD EPYC)."]}}